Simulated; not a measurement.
{"formula": "La2Pd3Ga4Sn", "space_group": "P-4m2", "property": "electric field gradients and quadrupole couplings", "method": {"name": "r²SCAN", "program": "our DFT code", "known_error": "In our tests on 74 crystals, 83 quadrupole couplings of various elements lay typically 10% from the measured ones, and within 25% four times in five, though small ones can be far off."}, "notes": ["The gradients are for atoms at rest. Vzz is the tensor's principal value of largest size. A coupling is the size of eQVzz/h, for the isotope's tabulated quadrupole moment Q (Stone, IAEA, INDC(NDS)-0833, 2021). A site's number counts its element's sites in the structure's order.", "Spin–orbit coupling is left out, which can move the gradients at and beside Sn. In our tests it moved some heavy elements' by next to nothing, and Bi's in Bi₂Se₃ by over half."], "caution": "Some of these results are doubtful; see the notes after them.", "structure": {"cell": {"a": 4.354, "c": 10.78}, "sites": [["La", "2g", 0, 0.5, 0.2634], ["Pd", "1a", 0, 0, 0], ["Pd", "2g", 0, 0.5, 0.6218], ["Ga", "1c", 0.5, 0.5, 0.5], ["Ga", "1d", 0, 0, 0.5], ["Ga", "2g", 0, 0.5, 0.8504], ["Sn", "1b", 0.5, 0.5, 0]], "relaxed_in": "r²SCAN", "starting_structure": "a calculated one from the Alexandria database"}, "values": {"sites": {"La": {"Vzz_1e21_V_per_m2": 6.44, "asymmetry": 0.54, "isotope": "139La", "quadrupole_coupling_size_MHz": 32.1, "highest_NQR_line_MHz": 6.66}, "Pd1": {"Vzz_1e21_V_per_m2": -2.74, "asymmetry": 0.0, "isotope": "105Pd", "quadrupole_coupling_size_MHz": 43.7, "highest_NQR_line_MHz": 13.1}, "Pd2": {"Vzz_1e21_V_per_m2": 1.09, "asymmetry": 0.69, "isotope": "105Pd", "quadrupole_coupling_size_MHz": 17.4, "highest_NQR_line_MHz": 4.84}, "Ga1": {"Vzz_1e21_V_per_m2": -2.78, "asymmetry": 0.0, "Vzz_axis": "along c", "isotope": "69Ga", "quadrupole_coupling_size_MHz": 11.5, "highest_NQR_line_MHz": 5.74}, "Ga2": {"Vzz_1e21_V_per_m2": -2.03, "asymmetry": 0.0, "Vzz_axis": "along c", "isotope": "69Ga", "quadrupole_coupling_size_MHz": 8.4, "highest_NQR_line_MHz": 4.2}, "Ga3": {"Vzz_1e21_V_per_m2": 2.67, "asymmetry": 0.45, "Vzz_axis": "at right angles to c", "isotope": "69Ga", "quadrupole_coupling_size_MHz": 11.0, "highest_NQR_line_MHz": 5.7}, "Sn": {"Vzz_1e21_V_per_m2": -10.2, "asymmetry": 0.0}}}, "ground_state": {"method": "r²SCAN", "program": "our DFT code", "energy_above_hull_meV_per_atom": 37, "magnetic_order": "none"}, "notes_on_the_results": {"notes": ["By Löwdin's projections, Ga1's p orbital along the axis of Vzz holds 0.81 electrons, and the two across it 0.72 each on average; Ga2's p orbital along the axis of Vzz holds 0.79 electrons, and the two across it 0.72 each on average; Ga3's p orbital along the axis of Vzz holds 0.72 electrons, and the two across it 0.80 each on average. These counts move charge from anions to cations, so they compare only between sites with like neighbours, and to about 0.03 electron. In our tests an imbalance of under 0.2 electron followed the gradient poorly.", "The gradient at Pd1 and Pd2 is what is left of large parts that cancel. In our repeats of gradients over 0.3 × 10²¹ V/m² that passed our other checks, our DFT code's and VASP's sizes differed by over a quarter at 3 of 36 sites of Pd and 12 of 55 of Pt.", "At La, Pd1, Pd2 and Sn, a coarser mesh of k-points may change the gradient by up to a quarter, or by 0.04 × 10²¹ V/m² where it is small."]}, "run_times": {"this_property": ["Our DFT code, r²SCAN single point with electric field gradients, 2 runs (10 atoms): 17 s (968 k-points) and 32 s (1,960 k-points) on 16 vCPUs (AMD EPYC).", "Our DFT code, r²SCAN single point (10 atoms, 432 k-points): 38 s on 4 vCPUs (AMD EPYC).", "Together these used 16 vCPU-minutes."]}}